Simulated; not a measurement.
{"material": "amorphous Zr₆₂Ta₂₄Hf₁₄ oxide", "nominal_atomic_percent": {"Hf": 4.49, "O": 67.95, "Ta": 7.69, "Zr": 19.87}, "how_its_cells_were_made": "The learned potential PET-MAD-S 1.6 cooled 6 melts of about 102 atoms (starting temperature 3900 to 4500 K) at 85 to 98 K/ps, with its pressure corrected to DFT's, to 45% of their starting temperature, and then to 300 K in a few ps. VASP, in r²SCAN+rVV10 without spin, then relaxed each glass's atoms and volume at 0 K. Springs kept the hot anions from pairing. So fast a quench leaves more disorder than a real glass has, and the composition may really crystallise or unmix.", "cell": "Number 1 of 6. One cell's values scatter about the glass's.", "atoms_in_the_cell": {"Hf": 4, "O": 68, "Ta": 8, "Zr": 20}, "structure": {"method": "A learned potential's quench, last relaxed in r²SCAN+rVV10 by our DFT code.", "cubic_cell_side_angstrom": 10.803, "positions_angstrom": {"Hf": [[9.63, 10.71, 1.05], [1.9, 7.94, 3.9], [6.36, 0.04, 1.43], [7.23, 1.65, 6.53]], "O": [[8.85, 1.16, 5.14], [6.46, 10.78, 5.85], [2.51, 9.79, 3.24], [8.27, 8.69, 5.01], [7.37, 6.26, 4.81], [5.98, 9.96, 3.33], [8.66, 10.33, 2.82], [8.18, 3.58, 3.43], [1.0, 1.82, 5.63], [2.26, 6.18, 10.6], [3.17, 1.2, 10.25], [10.3, 6.46, 0.02], [6.53, 3.15, 10.54], [4.03, 10.28, 5.49], [7.89, 1.43, 1.1], [0.62, 4.06, 0.93], [8.64, 1.24, 7.9], [10.33, 10.05, 6.42], [4.27, 9.94, 8.43], [2.09, 8.95, 0.5], [5.95, 2.29, 5.02], [10.05, 8.81, 0.74], [8.18, 7.25, 2.68], [10.78, 8.96, 8.79], [9.73, 4.98, 5.27], [4.88, 4.83, 5.55], [7.43, 6.02, 7.6], [5.89, 8.17, 5.6], [3.69, 6.63, 7.23], [2.51, 1.86, 1.8], [2.34, 6.67, 2.46], [3.26, 1.6, 7.52], [0.4, 3.46, 3.46], [6.18, 0.34, 10.08], [3.6, 7.37, 4.84], [5.31, 1.46, 2.53], [1.6, 7.22, 8.36], [10.3, 3.31, 6.95], [10.41, 5.43, 8.44], [4.62, 4.86, 9.12], [4.55, 7.48, 10.39], [6.02, 1.9, 8.14], [1.99, 9.16, 6.05], [2.68, 4.48, 4.04], [0.57, 0.99, 8.55], [8.3, 4.0, 8.89], [7.24, 9.11, 0.81], [10.73, 6.11, 2.9], [1.61, 3.6, 9.32], [2.31, 4.44, 6.94], [5.1, 7.24, 2.53], [7.86, 3.59, 6.22], [9.93, 2.46, 10.46], [5.89, 8.15, 7.97], [8.98, 10.76, 9.98], [4.63, 9.96, 0.82], [8.38, 4.99, 0.66], [5.85, 5.3, 0.77], [9.43, 7.04, 6.56], [5.6, 4.09, 2.96], [7.26, 7.1, 10.03], [3.12, 4.38, 1.57], [1.29, 6.62, 5.47], [0.71, 0.44, 0.77], [0.27, 0.19, 3.81], [8.26, 9.21, 7.8], [10.7, 8.47, 4.33], [3.47, 1.55, 4.36]], "Ta": [[9.52, 10.23, 4.5], [3.18, 5.58, 5.61], [4.4, 0.94, 8.83], [5.25, 0.54, 4.49], [1.29, 4.86, 2.53], [9.93, 10.59, 8.26], [9.12, 5.0, 7.18], [7.48, 7.88, 6.81]], "Zr": [[7.8, 1.8, 9.75], [8.58, 7.34, 0.73], [4.23, 8.53, 6.69], [9.43, 6.78, 4.31], [5.86, 8.78, 9.95], [1.38, 2.61, 7.46], [0.52, 8.02, 6.87], [9.96, 4.49, 10.22], [2.8, 10.54, 1.31], [1.31, 2.26, 0.09], [4.06, 6.25, 1.11], [9.96, 2.95, 4.89], [6.65, 4.34, 4.73], [2.77, 5.45, 8.79], [0.92, 7.78, 10.28], [6.51, 5.13, 9.63], [6.47, 7.95, 3.63], [3.83, 2.99, 2.89], [7.12, 3.7, 1.63], [2.04, 0.22, 4.97]]}}, "density": {"method": "The volume that VASP's r²SCAN+rVV10 gave after the learned potential's quench.", "known_error": "It was 4% from the measured density (root mean square) in 45 oxide glasses and dense films.", "g_per_cm3": 6.68}, "thermal_conductivity": {"method": "Calculated by the harmonic theory of Allen and Feldman, in r²SCAN+rVV10 without spin, by our plane-wave PAW DFT code. That relaxed the cell's atoms again at its volume, to 0.003 eV/Å, and found its force constants by perturbation theory, at 500 eV and Γ. They were interpolated to 4×4×4 wavevectors, with the long-ranged forces of the Born charges. A mode's diffusivity sums its couplings to the others by the heat flux, and we gave that sum's delta function a Gaussian's standard deviation of 1.1 meV, which is four spacings of the lower half of the modes. The modes have Bose–Einstein statistics, and the structure is frozen at every temperature. Anharmonicity, the long free paths of sound waves, any electrons' heat and a film's interfaces are left out.", "known_error": "It usually reads low, and it failed its check on films. For about 55 bulk oxide glasses at room temperature, it gave a median 0.8 of the measured value, and 0.65 to 1.1 for eight in ten. About a quarter of those were measured as diffusivities, which we multiplied by our own heat capacities. For 19 oxide and nitride films the median was 0.8 too, but that range was 0.5 to 1.6, and it predicted the changes between one laboratory's films no better than assuming none. In–Zn and In–Ga–Zn oxides read 0.45 to 0.75, and no oxide of Hf or Zr could be checked. Other temperatures are nearly unchecked, and the cold values can be much lower still, as Si₃N₄'s was at 100 K.", "at_300_k_w_per_m_k": 0.943, "along_x_y_and_z_at_300_k_w_per_m_k": [0.957, 0.927, 0.945], "by_temperature_w_per_m_k": {"100 K": 0.466, "150 K": 0.649, "200 K": 0.781, "250 K": 0.875, "300 K": 0.943, "400 K": 1.03, "500 K": 1.08, "600 K": 1.11}}, "dielectric_response": {"method": "Perturbation theory in r²SCAN+rVV10 by our DFT code, on a shifted 2×2×2 mesh, with the ions' part from the harmonic modes at Γ. One soft mode can dominate that part in a cell.", "known_error": "These weren't themselves checked against measurements. In 356 oxide cells both constants were a median 2% above those of a method in VASP, whose static constant erred by about 25% against measured oxides. That one was 1.6 to 1.8 times too high for five of nine films with much La or Zr, and only 0.4 to 0.6 of the four highest measured constants, those of Nb₂O₅, SrTa₂O₆, LaLuO₃ and a bismuth borate.", "electronic_dielectric_constant": 4.63, "static_dielectric_constant": 24.3, "mean_born_charges_e": {"Hf": 5.02, "O": -2.57, "Ta": 6.06, "Zr": 5.31}}, "run_times": ["r²SCAN+rVV10 relaxation, perturbation theory with a field and Allen–Feldman sums in our DFT code (100 atoms): 562 s on 16 vCPUs (AMD EPYC)."]}